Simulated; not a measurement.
{"formula": "C18H18GeSn", "space_group": "P-1", "property": "spin–orbit splittings at the band edges", "method": {"name": "r²SCAN with spin–orbit coupling", "program": "dft", "known_error": "In our tests on 11 semiconductors with no atom heavier than tellurium, r²SCAN's split-off energies were typically 5% under the measured ones (in Carrier and Wei, arXiv:cond-mat/0403409), while its gaps are usually too narrow, and its spin splittings have had only one test against measurement (Sakano et al., arXiv:1205.3005)."}, "notes": ["The bands, and so the gap, were made self-consistent with spin–orbit coupling, with no atom moved.", "The crystal has an inversion, which with time reversal keeps every level twofold, so no band's spins are split.", "Coordinates of k are in the reciprocal axes of the conventional cell.", "The remaining notes are on the crystal's structure and ground state.", "In a crystal of molecules, the gap in r²SCAN+rVV10 was typically 35 to 45% narrower than by G₀W₀ in our tests."], "structure": {"cell": {"a": 9.561, "b": 9.624, "c": 10.411, "alpha": 73.12, "beta": 64.61, "gamma": 73.88}, "sites": [["Sn", "2i", 0.1544, 0.2055, 0.074], ["Ge", "2i", 0.2813, 0.3894, 0.111], ["C", "2i", 0.0949, 0.7198, 0.8314], ["C", "2i", 0.0907, 0.221, 0.8036], ["C", "2i", 0.1238, 0.2129, 0.6617], ["C", "2i", 0.1545, 0.5869, 0.7819], ["C", "2i", 0.1808, 0.9819, 0.3455], ["C", "2i", 0.201, 0.8046, 0.8154], ["C", "2i", 0.2103, 0.1828, 0.8575], ["C", "2i", 0.2136, 0.9931, 0.1987], ["C", "2i", 0.2132, 0.8468, 0.4322], ["C", "2i", 0.2817, 0.8658, 0.1399], ["C", "2i", 0.2797, 0.7206, 0.3725], ["C", "2i", 0.2779, 0.1673, 0.572], ["C", "2i", 0.3144, 0.7304, 0.2264], ["C", "2i", 0.3161, 0.5393, 0.7175], ["C", "2i", 0.3623, 0.757, 0.7517], ["C", "2i", 0.3644, 0.1354, 0.7666], ["C", "2i", 0.3979, 0.1285, 0.6244], ["C", "2i", 0.4199, 0.6248, 0.7023], ["H", "2i", 0.0301, 0.7421, 0.128], ["H", "2i", 0.0292, 0.2422, 0.6221], ["H", "2i", 0.0754, 0.5185, 0.7925], ["H", "2i", 0.1273, 0.079, 0.3944], ["H", "2i", 0.1589, 0.9094, 0.8509], ["H", "2i", 0.1872, 0.8398, 0.5458], ["H", "2i", 0.2201, 0.3823, 0.275], ["H", "2i", 0.2382, 0.5491, 0.0408], ["H", "2i", 0.3089, 0.8709, 0.0261], ["H", "2i", 0.3045, 0.6155, 0.4404], ["H", "2i", 0.3045, 0.1619, 0.4611], ["H", "2i", 0.3601, 0.4357, 0.6797], ["H", "2i", 0.3677, 0.6324, 0.1794], ["H", "2i", 0.4428, 0.8242, 0.7399], ["H", "2i", 0.4602, 0.1057, 0.8047], ["H", "2i", 0.4598, 0.3485, 0.0589], ["H", "2i", 0.4541, 0.4103, 0.3487], ["H", "2i", 0.4818, 0.9057, 0.4459]], "relaxed_in": "r²SCAN+rVV10", "starting_structure": "a measured one from the Crystallography Open Database"}, "values": {"r²SCAN_gap_without_the_coupling_eV": 4.24, "r²SCAN_gap_with_the_coupling_eV": 4.24, "valence_top_at": "near k = (0.21, 0.46, 0.08)", "conduction_bottom_at": "near k = (0.08, 0, 0.04)", "valence_spin_splitting_meV": 0, "valence_spin_splitting_coefficient_α_eV_Å": 0, "conduction_spin_splitting_meV": 0, "conduction_spin_splitting_coefficient_α_eV_Å": 0}, "ground_state": {"method": "r²SCAN+rVV10", "program": "dft", "energy_above_hull_meV_per_atom": 218, "magnetic_order": "none"}, "notes_on_the_results": {"notes": ["Without the coupling, neither edge is a threefold level that lies clear of the other bands, so no split-off energy is given."]}, "run_times": {"this_property": ["r²SCAN single point, 2 runs (76 atoms): 21 s (12 k-points) and 21 s (48 k-points) on 16 vCPUs (Intel Xeon).", "r²SCAN single point with band energies, 2 runs (76 atoms, 12 k-points): 31 s (bands at 30 k-points) and 77 s (bands at 69 k-points) on 16 vCPUs (Intel Xeon).", "r²SCAN+SOC single point with band energies (76 atoms, 12 k-points, with a search for the band edges over many further k-points): 65 s on 16 vCPUs (Intel Xeon).", "Together these used 57 vCPU-minutes."]}}